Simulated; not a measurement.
{"material": "amorphous Si₈₂B₁₈ oxide", "family": "silicate glasses and oxynitrides", "design": {"base": "Si", "second": "B", "second_percent": 18, "third": null, "third_percent": 0, "fourth": null, "fourth_percent": 0, "nitrogen": 0}, "nominal_atomic_percent": {"B": 6.19, "O": 65.64, "Si": 28.18}, "method": "The learned potential PET-MAD-S 1.6 cooled 6 melts of about 99 atoms (starting temperature 4400 to 4500 K) at 120 K/ps, with its pressure corrected to DFT's, to 45% of their starting temperature, and then to 300 K in a few ps. r²SCAN+rVV10 then relaxed each glass's atoms and volume at 0 K. Springs kept the hot anions from pairing. So fast a quench leaves more disorder than a real glass has, and the composition may really crystallise or unmix. VASP then calculated the cells in r²SCAN+rVV10 at one k-point, without spin. A cell counts as relaxed if no force is over 0.15 eV/Å. A learned potential proposes how the ions follow a strain or a field, and directions in which it slides are pinned. That can leave one cell's modulus a fifth too high. The moduli are Voigt's averages, an upper bound. Neighbours are counted within 1.32 times the cation's usual distance to its three nearest anions, and their means are over the cations. The mean bond length averages each kind of bond's median. The formation energy is from the elements' crystals and molecules, whose runs had their own cutoff and k-meshes, with no correction. The electrons' responses are plain r²SCAN's. The spectrum is of independent electrons on a finer mesh, with the empty bands raised by HSE06's shift. Tauc's line is fitted where α is 30,000 to 200,000 per cm, and no gap is given where it ends well below the cells' lowest transitions. The index is at 633 nm, from ε∞ in a finite field, with that spectrum's dispersion.", "check_against_measurements": {"summary": "Against measurements on dense films and bulk glasses of oxides and oxynitrides, this method's mean error, and its root-mean-square error in a change, were: density 1% low and 5% (45 cases); Young's modulus 18% low and 21% (29 cases); index 1% high and 3% (34 cases); dielectric constant κ 3% low and 37% (76 cases); Tauc gap 13% low and 23% (31 cases, and 1 with no value). Over amorphous materials of all sorts, they were 1% high and 2% for 50 bond lengths, and 1% high and 13% for 53 coordination numbers. No formation energy or thermal conductivity was compared.", "properties": {"density": {"bar": "met", "least_change_taken_as_resolved": "12%"}, "Young's modulus": {"bar": "missed, with an error in a change of 21% (23% among films), against a bar of 11% and 64% for predicting no change", "least_change_taken_as_resolved": "26%"}, "refractive index": {"bar": "missed, with an error in a change of 4.1% among films, against a bar of 3.5% and 19% for predicting no change", "least_change_taken_as_resolved": "7%"}, "dielectric constant κ": {"bar": "missed, with an error in a change of 37% (45% among films), against a bar of 15% and 90% for predicting no change", "least_change_taken_as_resolved": "57%"}, "Tauc gap": {"bar": "missed, with an error in a change of 23%, against a bar of 9% and 39% for predicting no change", "least_change_taken_as_resolved": "26%"}, "mean bond length": {"bar": "missed, with an error in a change of 2.7% among films, against a bar of 2% and 22% for predicting no change", "least_change_taken_as_resolved": "4%"}, "mean coordination number": {"bar": "missed, with an error in a change of 13% (15% among films), against a bar of 10% and 69% for predicting no change", "least_change_taken_as_resolved": "17%"}}}, "density_g_per_cm3": {"mean": 2.126, "standard_error": 0.082, "cells": 6}, "youngs_modulus_gpa": {"mean": 55.777, "standard_error": 3.583, "cells": 6}, "refractive_index": {"mean": 1.467, "standard_error": 0.012, "cells": 4}, "static_dielectric_constant": {"mean": 3.734, "standard_error": 0.103, "cells": 4}, "tauc_gap_ev": {"mean": 8.459, "standard_error": 0.054, "cells": 4}, "mean_coordination": {"mean": 3.814, "standard_error": 0.006, "cells": 6}, "mean_bond_length_angstrom": {"mean": 1.583, "standard_error": 0.001, "cells": 6}, "formation_energy_ev_per_atom": {"mean": -2.897, "standard_error": 0.005, "cells": 6}, "reuss_lower_bound_on_youngs_modulus_gpa": 40.876, "neighbours": {"B": {"O": {"number": 2.944, "median_distance_angstrom": 1.367}}, "O": {"B": {"number": 0.272, "median_distance_angstrom": 1.367}, "Si": {"number": 1.723, "median_distance_angstrom": 1.618}}, "Si": {"O": {"number": 4.0, "median_distance_angstrom": 1.618}}}, "spectrum": {"note": "Near and below the gap it includes the defect states that so fast a quench leaves.", "photon_energy_ev": [7.5, 8.0, 8.5, 9.0, 9.5, 10.0, 10.5, 11.0, 11.5], "epsilon_2": [0.002, 0.013, 0.05, 0.147, 0.473, 1.016, 1.272, 1.495, 1.826]}, "notes_on_the_results": {"remarks": ["HSE06's highest filled and lowest empty levels at Γ, which may be a defect's, lie 7.49, 7.36, 7.11, 7.40 eV apart in the cells. It puts the six levels on each side of the gap 1.16 eV further apart, on average, than r²SCAN does.", "Tauc's line is fitted to the cells' mean r²SCAN spectrum of independent electrons, raised by that much, where α is 30,000 to 200,000 cm⁻¹. α first reaches 10,000 cm⁻¹ at 8.40 eV and 100,000 cm⁻¹ at 9.45 eV.", "The cells' own indices are 1.459, 1.494, 1.475, 1.439, and those cells' mean density is 2.191 g/cm³."]}, "run_times": ["melt and quench on the learned potential PET-MAD-S 1.6 (with VASP's single points, to correct its pressure), 5 runs (99 atoms): 2,491 to 6,543 s each on 4 vCPUs (AMD EPYC, Intel Xeon).", "r²SCAN+rVV10 relaxation in VASP, 6 runs (99 atoms): 210 to 739 s each on 16 vCPUs (AMD EPYC, Intel Xeon).", "r²SCAN response to a field in VASP, 4 runs (99 atoms): 627 to 1,470 s each on 16 vCPUs (AMD EPYC, Intel Xeon).", "r²SCAN+rVV10 force constants in VASP, 4 runs (99 atoms): 400 to 827 s each on 16 vCPUs (AMD EPYC, Intel Xeon).", "r²SCAN+rVV10 elastic constants in VASP, 6 runs (99 atoms): 630 to 1,231 s each on 16 vCPUs (AMD EPYC, Intel Xeon).", "HSE06 levels in VASP, 4 runs (99 atoms): 102 to 147 s each on 16 vCPUs (AMD EPYC).", "r²SCAN optical spectrum in VASP, 4 runs (99 atoms): 371 to 588 s each on 16 vCPUs (AMD EPYC).", "r²SCAN response to a field in VASP (again, by damped steps, as the Born charges had missed their sum rule) (99 atoms): 1,239 s on 16 vCPUs (AMD EPYC).", "melt and quench on the learned potential PET-MAD-S 1.6 (99 atoms): 2,955 s on 4 vCPUs (Intel Xeon)."]}